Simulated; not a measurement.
{"material": "amorphous Si₆₃Ge₂₆Nb₁₁ oxide", "nominal_atomic_percent": {"Ge": 8.51, "Nb": 3.6, "O": 67.27, "Si": 20.62}, "how_its_cells_were_made": "The learned potential PET-MAD-S 1.6 cooled 6 melts of about 100 atoms (starting temperature 4100 to 4400 K) at 89 to 96 K/ps, with its pressure corrected to DFT's, to 45% of their starting temperature, and then to 300 K in a few ps. VASP, in r²SCAN+rVV10 without spin, then relaxed each glass's atoms and volume at 0 K. Springs kept the hot anions from pairing. So fast a quench leaves more disorder than a real glass has, and the composition may really crystallise or unmix.", "cell": "Number 3 of 6. One cell's values scatter about the glass's.", "atoms_in_the_cell": {"Ge": 8, "Nb": 4, "O": 68, "Si": 21}, "structure": {"method": "A learned potential's quench, last relaxed in r²SCAN+rVV10 by our DFT code.", "cubic_cell_side_angstrom": 11.514, "positions_angstrom": {"Ge": [[4.04, 2.46, 7.4], [4.56, 10.77, 4.71], [1.32, 2.15, 3.02], [0.38, 5.69, 6.55], [4.26, 2.48, 4.24], [10.7, 8.33, 7.86], [11.43, 2.77, 9.94], [7.31, 1.42, 0.46]], "Nb": [[9.35, 3.48, 5.45], [2.38, 7.67, 0.51], [3.92, 2.39, 0.81], [0.6, 2.15, 6.65]], "O": [[7.43, 11.22, 0.67], [0.78, 0.78, 2.08], [7.84, 7.06, 6.07], [9.04, 8.84, 7.73], [5.64, 5.25, 10.26], [10.2, 4.47, 4.11], [0.14, 6.15, 2.58], [7.51, 3.83, 9.15], [7.91, 2.89, 4.37], [5.58, 2.54, 3.05], [1.07, 10.75, 8.95], [8.19, 4.55, 6.46], [3.96, 0.88, 8.16], [5.91, 5.46, 5.2], [1.13, 2.19, 4.73], [4.94, 2.5, 5.91], [5.96, 10.4, 3.75], [8.37, 2.01, 10.75], [10.05, 3.82, 9.88], [4.74, 9.97, 8.85], [3.7, 6.86, 4.57], [8.87, 6.5, 1.81], [11.4, 1.82, 11.37], [3.13, 5.42, 9.29], [3.25, 7.93, 2.22], [10.28, 8.24, 3.24], [3.42, 4.04, 0.05], [6.02, 7.86, 9.93], [7.12, 4.62, 2.46], [1.68, 6.01, 11.46], [7.9, 2.16, 1.92], [8.43, 10.79, 3.16], [0.76, 8.28, 1.4], [7.62, 8.33, 3.3], [2.91, 1.27, 0.03], [6.41, 8.6, 7.47], [3.73, 4.2, 4.28], [2.79, 10.18, 7.11], [1.29, 3.8, 10.01], [0.02, 1.9, 8.46], [8.95, 9.13, 1.18], [7.85, 9.67, 5.54], [2.07, 8.92, 10.64], [4.96, 3.38, 8.55], [5.14, 10.85, 6.35], [9.92, 0.16, 1.25], [3.77, 0.74, 4.28], [1.63, 6.5, 7.47], [11.19, 4.08, 6.73], [0.28, 9.28, 6.88], [3.77, 5.3, 6.7], [0.97, 5.44, 4.9], [4.04, 7.55, 8.11], [1.34, 8.08, 3.98], [2.33, 2.83, 7.15], [0.88, 0.3, 6.54], [8.22, 4.58, 0.08], [0.7, 3.72, 2.59], [6.56, 6.57, 0.73], [10.13, 1.95, 6.01], [11.17, 8.64, 9.55], [3.45, 9.49, 4.41], [6.28, 5.65, 7.78], [4.1, 7.1, 11.42], [10.59, 6.76, 7.09], [3.06, 2.38, 2.62], [0.31, 10.67, 11.41], [5.67, 1.94, 0.19]], "Si": [[4.27, 5.45, 5.15], [3.17, 6.21, 7.89], [4.16, 10.88, 7.65], [8.92, 8.01, 2.37], [7.04, 5.7, 6.35], [11.41, 0.47, 0.74], [5.3, 8.46, 8.62], [6.07, 4.5, 8.91], [5.59, 6.7, 10.97], [8.53, 3.58, 10.36], [7.69, 5.55, 1.26], [7.12, 3.08, 2.97], [0.25, 7.74, 2.83], [2.97, 8.08, 3.81], [1.24, 10.48, 7.36], [0.18, 4.9, 3.57], [7.44, 9.8, 3.99], [7.81, 8.55, 6.71], [8.7, 10.69, 1.56], [2.37, 4.82, 10.58], [0.73, 9.74, 10.16]]}}, "density": {"method": "The volume that VASP's r²SCAN+rVV10 gave after the learned potential's quench.", "known_error": "It was 4% from the measured density (root mean square) in 45 oxide glasses and dense films.", "g_per_cm3": 2.86}, "thermal_conductivity": {"method": "Calculated by the harmonic theory of Allen and Feldman, in r²SCAN+rVV10 without spin, by our plane-wave PAW DFT code. That relaxed the cell's atoms again at its volume, to 0.003 eV/Å, and found its force constants by perturbation theory, at 500 eV and Γ. They were interpolated to 4×4×4 wavevectors, with the long-ranged forces of the Born charges. A mode's diffusivity sums its couplings to the others by the heat flux, and we gave that sum's delta function a Gaussian's standard deviation of 1.3 meV, which is four spacings of the lower half of the modes. The modes have Bose–Einstein statistics, and the structure is frozen at every temperature. Anharmonicity, the long free paths of sound waves, any electrons' heat and a film's interfaces are left out.", "known_error": "It usually reads low, and it failed its check on films. For about 55 bulk oxide glasses at room temperature, it gave a median 0.8 of the measured value, and 0.65 to 1.1 for eight in ten. About a quarter of those were measured as diffusivities, which we multiplied by our own heat capacities. For 19 oxide and nitride films the median was 0.8 too, but that range was 0.5 to 1.6, and it predicted the changes between one laboratory's films no better than assuming none. In–Zn and In–Ga–Zn oxides read 0.45 to 0.75, and no oxide of Hf or Zr could be checked. Other temperatures are nearly unchecked, and the cold values can be much lower still, as Si₃N₄'s was at 100 K.", "at_300_k_w_per_m_k": 0.739, "along_x_y_and_z_at_300_k_w_per_m_k": [0.787, 0.762, 0.668], "by_temperature_w_per_m_k": {"100 K": 0.427, "150 K": 0.558, "200 K": 0.64, "250 K": 0.697, "300 K": 0.739, "400 K": 0.798, "500 K": 0.836, "600 K": 0.861}}, "dielectric_response": {"method": "Perturbation theory in r²SCAN+rVV10 by our DFT code, on a shifted 2×2×2 mesh, with the ions' part from the harmonic modes at Γ. One soft mode can dominate that part in a cell.", "known_error": "These weren't themselves checked against measurements. In 356 oxide cells both constants were a median 2% above those of a method in VASP, whose static constant erred by about 25% against measured oxides. That one was 1.6 to 1.8 times too high for five of nine films with much La or Zr, and only 0.4 to 0.6 of the four highest measured constants, those of Nb₂O₅, SrTa₂O₆, LaLuO₃ and a bismuth borate.", "electronic_dielectric_constant": 2.5, "static_dielectric_constant": 5.15, "mean_born_charges_e": {"Ge": 3.41, "Nb": 4.87, "O": -1.74, "Si": 3.42}}, "run_times": ["r²SCAN+rVV10 relaxation, perturbation theory with a field and Allen–Feldman sums in our DFT code (101 atoms): 492 s on 16 vCPUs (AMD EPYC)."]}